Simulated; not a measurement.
{"series": "Al(CH3CH(CH3)O)I*, on the clean faces of conductors", "what_changes": "the face", "about": "These values are gathered from the members' own records, and the series may have further members that aren't given here. A pair of members is compared in the methods that have both. The methods disagree on it if two put it in opposite orders, each by more than any stated margin, and it's otherwise too close to tell if one is within that margin. Signs are counted likewise. A percentage is null where the mean size is within the margin. Agreement between methods doesn't show that they're right.", "quantities": [{"quantity": "the energy of Al(solid) + 3 CH4(g) + H2O(g) + HI(g) → Al(CH3CH(CH3)O)I* + 4 H2(g), in eV", "methods_and_checks": ["Plane-wave PAW DFT. rev-vdW-DF2 made the structures and vibrations, from starts that learned potentials proposed, and r²SCAN+rVV10, optB88-vdW and RPBE are single points on those structures. optB88-vdW is close kin to rev-vdW-DF2, so their agreement shows little, and RPBE has no dispersion, so it binds large fragments too weakly. A star marks what is adsorbed. Each fragment is alone in its cell on a clean face, where a film that grows is crowded and rough. Energies are electronic, with no zero-point energy unless they say so. Against 9 binding energies of H, O and small molecules on Ru, Rh and Ir, derived from measurements, the mean absolute error was 0.33 eV (29% of the mean size) in rev-vdW-DF2, 0.49 (43%) in r²SCAN+rVV10, 0.33 (29%) in optB88-vdW and 0.29 (25%) in RPBE. In rev-vdW-DF2, all of them were too strong. RPBE's error is mostly that of NH₃ and two alkanes, which it binds too weakly or not at all. In rev-vdW-DF2, 7 differences between them of over 0.2 eV (0.61 on average) were 25% off, and 100% had the right sign. So rev-vdW-DF2 missed our pass mark (0.2 eV and 25%, with differences under 50% off and 85% right in sign). Trends between faces are barely tested. No measured case had a halogen, a precursor or a large ligand, or was on Mo or a compound. In all 26 whole reactions that were checked against tabulated enthalpies (of metal halides, carbonyls and RuO₄), all four methods put the way from the gaseous precursor to the film too far uphill, by a mean 1.6 to 1.9 eV a molecule (47% to 57% of the mean size). Their spread doesn't show this error, and how it's shared among the steps is unknown."], "members": [{"member": "Al₃Ti(110)", "rev-vdW-DF2": -1.66, "r²SCAN+rVV10": -1.57, "optB88-vdW": -1.92, "RPBE": -0.12}, {"member": "γ-TiAl(110)", "rev-vdW-DF2": -1.71, "r²SCAN+rVV10": -1.66, "optB88-vdW": -1.98, "RPBE": -0.2}], "agreement": {"margin": 0.05, "all methods but RPBE": {"on_each_member's_sign": {"agree": 2, "disagree": 0}, "on_each_pair's_order": {"agree": 0, "disagree": 0, "too_close_to_tell": 1}}, "all methods": {"on_each_member's_sign": {"agree": 2, "disagree": 0}, "on_each_pair's_order": {"agree": 0, "disagree": 0, "too_close_to_tell": 1}}, "r²SCAN+rVV10 against rev-vdW-DF2": {"on_each_member's_sign": {"agree": 2, "disagree": 0}, "on_each_pair's_order": {"agree": 0, "disagree": 0, "too_close_to_tell": 1}, "mean_difference": 0.07, "mean_absolute_difference_as_percent_of_the_mean_size": 4.2, "mean_absolute_difference_in_changes_between_members_as_percent_of_their_mean_size": 80.0}, "optB88-vdW against rev-vdW-DF2": {"on_each_member's_sign": {"agree": 2, "disagree": 0}, "on_each_pair's_order": {"agree": 0, "disagree": 0, "too_close_to_tell": 1}, "mean_difference": -0.265, "mean_absolute_difference_as_percent_of_the_mean_size": 15.7, "mean_absolute_difference_in_changes_between_members_as_percent_of_their_mean_size": 20.0}, "RPBE against rev-vdW-DF2": {"on_each_member's_sign": {"agree": 2, "disagree": 0}, "on_each_pair's_order": {"agree": 0, "disagree": 0, "too_close_to_tell": 1}, "mean_difference": 1.52, "mean_absolute_difference_as_percent_of_the_mean_size": 90.5, "mean_absolute_difference_in_changes_between_members_as_percent_of_their_mean_size": 60.0}}}]}